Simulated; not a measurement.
{"formula": "Fr2RbLaF6", "space_group": "Fm-3m", "property": "relaxed structure and formation energy", "method": {"name": "r²SCAN", "program": "dft", "known_error": "On oxides and halides in our tests, it missed measured formation enthalpies by 0.07 eV per atom and volumes by 1% on average."}, "notes": ["A learned potential took the relaxation's first steps, and DFT finished it. No distortion of lower symmetry was looked for, except any that an order of spins or orbitals brings, so the crystal may be unstable against one.", "The values with spin–orbit coupling rest on a further run, with no atom moved. All the others leave it out.", "The hull is built from a list of measured and predicted phases of these elements, in the same method. Most of those were relaxed by a learned potential and then loosely by DFT, which in a few left the potential's cell as it was.", "Our list of phases has no other structure of this formula, so none was compared.", "Nearly all the compounds of Fr from which the hull is built are copies of like elements' compounds, so a missing competing phase is likelier than usual.", "Francium has no stable isotope, so this crystal is radioactive.", "The gap of a halide in r²SCAN is typically 25 to 35% too narrow, by our tests."], "structure": {"cell": {"a": 9.98}, "sites": [["Fr", "8c", 0.25, 0.25, 0.25], ["Rb", "4a", 0, 0, 0], ["La", "4b", 0.5, 0.5, 0.5], ["F", "24e", 0.2681, 0, 0]], "relaxed_in": "r²SCAN", "before_relaxation": {"source": "a guess, made by putting other elements into another crystal's structure, with its cell estimated from like compounds, by learned potentials and a fit to DFT's volumes", "space_group": "Fm-3m", "cell": {"a": 10.047}, "sites": [["Fr", "8c", 0.25, 0.25, 0.25], ["Rb", "4a", 0, 0, 0], ["La", "4b", 0.5, 0.5, 0.5], ["F", "24e", 0.2666, 0, 0]]}}, "values": {"formation_energy_eV_per_atom": -3.477, "energy_above_hull_meV_per_atom": 32, "band_gap_eV": 6.26, "gap_is_direct": true, "least_direct_gap_eV": 6.26, "density_g_per_cm3": 5.24, "volume_Å3_per_atom": 24.85, "magnetic_order": "none", "formation_energy_with_spin_orbit_eV_per_atom": -3.476, "band_gap_with_spin_orbit_eV": 6.16, "least_direct_gap_with_spin_orbit_eV": 6.16, "dimensions_of_bonding": 3, "is_polar": false, "nearest_neighbours_Å": {"La–F": 2.31, "Rb–F": 2.68, "Fr–F": 3.53}, "neighbours": {"Fr": "12 F at 3.53 Å [FrF₁₂ cuboctahedron]", "Rb": "6 F at 2.68 Å [RbF₆ octahedron]", "La": "6 F at 2.31 Å [LaF₆ octahedron]", "F": "1 La at 2.31 Å, 1 Rb at 2.68 Å and 4 Fr at 3.53 Å"}, "lowest_mixture_of_other_formulas": [{"formula": "RbLaF4", "space_group": "Pnma", "share_of_atoms": 0.6, "formation_energy_eV_per_atom": -4.007, "structure_is_from": "the Materials Project"}, {"formula": "FrF", "space_group": "Fm-3m", "share_of_atoms": 0.4, "formation_energy_eV_per_atom": -2.761, "structure_is_by_analogy": true}], "energy_above_that_mixture_meV_per_atom": 32}, "notes_on_the_results": {"notes": ["The formation energy is relative to bcc Fr (a calculated form, as the solid has never been made), bcc Rb, double hcp La and F₂ molecules.", "The relaxed crystal is itself among the listed phases, one built by analogy with a form of Cs₂RbYF₆.", "No moments survive from a start with parallel spins.", "The band gap is direct, at Γ."]}, "run_times": {"relaxation_and_ground_state": ["The learned potential PET-MAD, first guess at the structure, which DFT may not use (10 atoms): 14 s on 4 vCPUs (Intel Xeon).", "r²SCAN single point, 3 runs (10 atoms): from 7 s (3×3×3 k-mesh) to 22 s (4×4×4 k-mesh, spin-polarised) on 4 vCPUs (Intel Xeon), summing to 43 s.", "r²SCAN relaxation (10 atoms, 4×4×4 k-mesh, 5 steps): 34 s on 4 vCPUs (Intel Xeon).", "r²SCAN single point with band energies, 2 runs (10 atoms, 4×4×4 k-mesh): 6 s (bands at 5 k-points) and 17 s (bands at 20 k-points) on 4 vCPUs (Intel Xeon).", "r²SCAN+SOC single point with band energies (10 atoms, 3×3×3 k-mesh, bands at 6 k-points): 59 s on 4 vCPUs (Intel Xeon).", "Together these used 12 vCPU-minutes."]}}